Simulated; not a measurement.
{"formula": "MnF5", "space_group": "Pbcm", "property": "magnetic ground state among collinear orders", "method": {"name": "r²SCAN+U+rVV10 (U = 1.7 eV on Mn)", "program": "dft", "known_error": "On oxides and halides with a U in our tests, it told rightly whether a magnet has a net moment or is an antiferromagnet in 158 of 184, missed measured ordered moments by 0.3 μB on average, and gave an order to 10 of 11 that really have none. Its competing phases and elements may have used any of our builds. Put on one zero, their energies agreed within 0.13 meV per atom in nine of ten, but about one magnetic run in fifty ended in another state."}, "notes": ["The moments are spins alone, and a site's is that within a sphere whose radius is about 0.4 of its atom's shortest bond.", "A label such as F2 counts that element's sites, in the structure's order.", "In our tests on five chlorides and bromides, the gap in r²SCAN with a U was up to 1.5 eV too narrow. We have tested no fluoride, whose gap may be several eV too narrow."], "caution": "Some of these results are doubtful; see the notes after them.", "structure": {"cell": {"a": 7.435, "b": 7.384, "c": 5.464}, "sites": [["Mn", "4d", 0.2407, 0.0893, 0.25], ["F", "4c", 0.1488, 0.25, 0], ["F", "4d", 0.0202, 0.0236, 0.25], ["F", "4d", 0.4191, 0.2348, 0.25], ["F", "8e", 0.3137, 0.5529, 0.5268]], "relaxed_in": "r²SCAN+U+rVV10 (U = 1.7 eV on Mn)", "starting_structure": "a guess, made by putting other elements into another crystal's structure, and relaxing or resizing it with learned potentials"}, "values": {"magnetic_order": "ferromagnetic", "kind_of_order_is_decided_in_this_method": true, "net_moment_μB_per_formula_unit": 2.0, "magnetisation_T": 0.31, "site_moments_μB": {"Mn": 1.81, "F2": -0.08, "F3": -0.07}, "list_of_orders": [{"order": "parallel spins", "energy_meV_per_magnetic_atom": 0}, {"order": "spins opposed in half of the Mn–Mn pairs at 3.62 Å, half at 4.69 Å and none at 5.14 Å", "energy_meV_per_magnetic_atom": 1.2}, {"order": "spins opposed in all of the Mn–Mn pairs at 3.62 Å, none at 4.69 Å and all at 5.14 Å", "energy_meV_per_magnetic_atom": 2.5}, {"order": "spins opposed in half of the Mn–Mn pairs at 3.62 Å, half at 4.69 Å and all at 5.14 Å", "energy_meV_per_magnetic_atom": 2.6}]}, "ground_state": {"method": "r²SCAN+U+rVV10", "program": "dft", "energy_above_hull_meV_per_atom": 58}, "notes_on_the_results": {"notes": ["By their coarse meshes of k-points, the list's energies can be several meV off.", "This is the lowest state found from 21 collinear starts. The list's distances and energies, per Mn, are from rougher runs with fewer k-points, on the structure relaxed from parallel spins. With the two compared states relaxed and with the full k-points, the best other state lies 1.2 meV per Mn higher. The list leaves out further states, from +2.9 up.", "The electrons with a U may settle in several states, and this is the lowest that a search found in this cell."]}}